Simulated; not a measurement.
{"title": "La dissolved in Re", "series": ["Guests in Re, on the host's site", "La in elemental metals, on the host's site"], "method": "Plane-wave PAW DFT in our DFT code, in a neutral periodic cell of the ideal crystal, of fixed size, at 0 K, with no zero-point energy or spin–orbit coupling. The learned potential PET-OMat-S 1.0 proposed starting structures, and gives none of the values. r²SCAN relaxed them with quicker settings: a 2×2×2 k-mesh, a smearing of 0.2 eV, coarser grids, larger cores for a host's late metals, and plane waves that fade out around 390 eV. r²SCAN's energies are single points at those structures, on a 6×6×5 mesh (interpolated from a coarser one) with that cutoff at 450 eV and a search for lower electronic and magnetic states, and are extrapolated from a smearing of 0.1 eV to none. PBEsol, RPBE and optB86b-vdW gave single points on the coarse mesh, with spin only where r²SCAN has moments and with those structures stretched to each one's own lattice, and take r²SCAN's correction for the mesh.", "definitions": "A solution energy is that of putting one guest atom in the crystal, and is positive where that costs energy. The guest comes from double hexagonal close-packed La. A removed host atom joins the host. A relaxation volume is by how much the defect would swell the crystal at a fixed shape (which the bulk modulus also assumes), from the cell's pressure. The strain energy is roughly what that swelling would take off the solution energy, and hasn't been taken off. A route's highest saddle includes the making of any vacancy, and so is its activation energy in equilibrium, along its easiest direction. Routes and sites that aren't listed aren't compared, and may be lower.", "known_errors": "These solution energies haven't been checked against measurements. In metals, solutes' activation energies by vacancies were on average 6% off the measured ones, and their differences 74%. That misses our mark for the differences. In tests, a final mesh 1.6 times as dense moved 9 solution energies by 0.03 eV on average (0.9% of their size, and 0.06 eV at most). Cells of twice the size moved 15 solution energies by 0.05 eV on average (1.4% of their size, and 0.19 eV at most). VASP in our DFT code's place moved 9 solution energies by 0.01 eV on average (0.3% of their size, and 0.03 eV at most).", "doubts": ["Some of these results are doubtful; see the notes after them."], "host": {"name": "Re", "structure": "hexagonal close-packed", "space_group": "P6_3/mmc (194)", "r²SCAN lattice constants, Å": [2.759, 2.759, 4.46], "r²SCAN bulk modulus, GPa": 387, "supercell": "96 sites, at least 11.04 Å from their images"}, "sites": {"on the Re site": {"solution energy, eV": {"r²SCAN": 4.09, "PBEsol": 3.83, "RPBE": 3.96, "optB86b-vdW": 3.77}, "agreement": "r²SCAN, PBEsol, RPBE and optB86b-vdW put it from 3.77 to 4.09 eV, a spread of 8% of r²SCAN's value.", "in r²SCAN": {"guest's nearest atoms' distances, Å": {"Re": [2.87, 2.87, 2.88, 2.88, 2.88, 2.88, 2.89, 2.89, 2.9, 2.9, 2.9, 2.9]}, "guest's Bader charge, e": 0.77, "guest's Bader volume, Å³": 16.5, "guest's moment, μB": 0.0, "relaxation volume, Å³": 11.1, "those distances in the perfect crystal, Å": {"Re": [2.74, 2.74, 2.74, 2.74, 2.74, 2.74, 2.76, 2.76, 2.76, 2.76, 2.76, 2.76]}, "guest's distance from the site, Å": 0.01, "largest move of a host atom, Å": 0.16, "strain energy of the fixed cell, eV": 0.11, "atoms around the guest (x y z from it, Å)": "Re 1.44 -2.48 0.00; Re 2.87 -0.01 0.00; Re -1.46 -2.48 0.00; Re 1.41 2.51 0.00; Re -2.88 -0.01 0.00; Re -1.42 2.51 0.00; Re 1.42 -0.82 2.37; Re 1.42 -0.82 -2.37; Re -1.44 -0.82 -2.38; Re -1.44 -0.82 2.38; Re -0.01 1.66 2.38; Re -0.01 1.66 -2.38"}}}, "compared": {"each route's highest saddle over the guest on its lowest site, eV": {"by vacancies": {"r²SCAN": 3.86, "PBEsol": 4.22, "RPBE": 3.71, "optB86b-vdW": 4.01}}}, "notes_on_the_results": {"doubts": ["In r²SCAN the guest and a vacancy on the Re sites still attract by 0.25 eV when 4.77 Å apart. If that comes from the cell's size, that site's solution, binding and activation energies are off by up to as much.", "The route by vacancies has doubts, which its own record lists."]}, "run_times": ["r²SCAN relaxation of the perfect supercell, in our DFT code (96 atoms): 49 s on 16 vCPUs (AMD EPYC).", "r²SCAN single points at the full cutoff, on the fine mesh with a search for lower electronic states, and on the coarse mesh, in our DFT code (96 atoms): 520 s on 16 vCPUs (AMD EPYC).", "single points in PBEsol, RPBE, optB86b-vdW, in our DFT code (96 atoms): 114 s on 8 vCPUs (AMD EPYC).", "relaxations of a reference crystal or molecule in each functional, in our DFT code, 4 runs (2 to 4 atoms): 7 to 47 s each on 8 vCPUs (AMD EPYC).", "a search for single sites' forms with the learned potential PET-OMat-S 1.0, which only proposes structures (96 atoms): 93 s on 4 vCPUs (AMD EPYC).", "r²SCAN relaxations of one site, in our DFT code (96 atoms): 68 s on 8 vCPUs (AMD EPYC 9755).", "r²SCAN single points at the full cutoff, on the fine mesh with a search for lower electronic states, and on the coarse mesh, in our DFT code (96 atoms): 41 s on one H100.", "single points in PBEsol, RPBE, optB86b-vdW, in our DFT code (96 atoms): 10 s on one H100."]}